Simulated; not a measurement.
{"formula": "TiPt2Zn2Ga", "space_group": "Pmc2_1", "property": "Bader charges", "method": {"name": "r²SCAN, with Bader's analysis of the density", "program": "our DFT code", "known_error": "In our tests on over 100 crystals, our DFT code's and VASP's mean charges of an element differed by 0.01 e in the median, and by about 0.3 e at most, in perchlorates, where our DFT code's match a calculation with all the electrons."}, "notes": ["Sites are numbered by element in the order of the structure's list, and are given only where an element's atoms differ by 0.05 e or more.", "A Bader charge is not an oxidation state: in a salt it's usually smaller, and in an alloy it also counts how the atoms share the space.", "Our own script averages the atoms' charges, and gives any maximum of the density on a bond between two like atoms of a non-metal or metalloid to those atoms.", "Electrons between the atoms, as in an electride, count as an atom's unless the density has a maximum there.", "The values leave out spin–orbit coupling."], "values": {"mean_charges_e": {"Ti": 1.53, "Pt": -1.41, "Zn": 0.37, "Ga": 0.53}, "charges_of_unlike_sites_e": {"Pt1": -1.23, "Pt2": -1.58, "Zn1": 0.27, "Zn2": 0.48}, "mean_basin_volumes_Å3": {"Ti": 10.1, "Pt": 22.1, "Zn": 12.6, "Ga": 12.7}}, "structure": {"cell": {"a": 4.111, "b": 7.933, "c": 5.648}, "sites": [["Ti", "2a", 0, 0.101, 0], ["Pt", "2a", 0, 0.404, 0.1834], ["Pt", "2b", 0.5, 0.0747, 0.6927], ["Zn", "2a", 0, 0.2762, 0.5987], ["Zn", "2b", 0.5, 0.3982, 0.8639], ["Ga", "2b", 0.5, 0.2365, 0.3034]], "relaxed_in": "r²SCAN", "starting_structure": "a calculated one from the Alexandria database"}, "ground_state": {"method": "r²SCAN", "program": "our DFT code", "energy_above_hull_meV_per_atom": 82, "magnetic_order": "none"}, "run_times": {"this_property": ["Our DFT code, r²SCAN single point with Bader charges (12 atoms, 490 k-points): 16 s on 16 vCPUs (AMD EPYC)."]}}